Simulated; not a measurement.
{"formula": "KVOF3", "space_group": "Pnma", "property": "refractive index and optical absorption", "method": {"name": "r²SCAN+U by independent particles, moved to HSE06's gap, without excitons, local fields, phonons or spin–orbit coupling", "program": "dft", "known_error": "We have no test on magnets, and in our tests on 54 other crystals with direct gaps over 1.2 eV, it missed the refractive index measured below the gap by 3% on average."}, "notes": ["In a magnet one shift for all transitions is crude, and those within an ion's own shell, which colour many such crystals, are missing.", "The onsets share the error of HSE06's gap. In our tests on seven magnetic oxides of Ti or V, HSE06's gap was 0.9 to 2.2 eV wider than the measured one.", "Coordinates of k are in the reciprocal axes of the conventional cell.", "The remaining notes are on the crystal's structure and ground state.", "In our tests on five chlorides and bromides, the gap in r²SCAN with a U was up to 1.5 eV too narrow. We have tested no fluoride, whose gap may be several eV too narrow.", "r²SCAN+U can choose the wrong magnetic order, or give one to a crystal that really has none.", "A U can give moments to a compound with one d electron that really has none, as it does the metal SrVO₃, and VO₂, whose ions really pair."], "structure": {"cell": {"a": 7.185, "b": 7.531, "c": 13.127}, "sites": [["K", "4c", 0.0895, 0.25, 0.1036], ["K", "4c", 0.3259, 0.25, 0.6419], ["V", "8d", 0.135, 0.0038, 0.3953], ["O", "8d", 0.1217, 0.038, 0.2755], ["F", "4c", 0.2, 0.25, 0.4385], ["F", "4c", 0.4304, 0.25, 0.8911], ["F", "8d", 0.1159, 0.0541, 0.9185], ["F", "8d", 0.1229, 0.5372, 0.5615]], "relaxed_in": "r²SCAN+U (U = 1 eV on V)", "starting_structure": "a calculated one from the Materials Project"}, "values": {"refractive_index_at_long_wavelengths": 1.57, "electronic_permittivity": 2.48, "refractive_index_at_589_nm": 1.59, "refractive_index_at_589_nm_by_polarisation": {"along a": 1.52, "along b": 1.49, "along c": 1.75}, "birefringence_at_long_wavelengths": 0.241, "birefringence_at_589_nm": 0.258, "abbe_number": 48, "onset_of_direct_absorption_at_1_per_μm_eV": 4.37, "onset_above_band_gap_eV": 0.0, "onset_of_direct_absorption_at_10_per_μm_eV": 6.88, "direct_absorption_at_589_nm_per_μm": 0, "efficiency_of_an_ideal_solar_cell_0.5_μm_thick_by_direct_absorption_percent": 0.0}, "ground_state": {"method": "r²SCAN+U", "program": "dft", "energy_above_hull_meV_per_atom": 0, "magnetic_order": "antiferromagnetic"}, "notes_on_the_results": {"notes": ["Every transition is moved up by 1.83 eV, which makes the least direct gap 4.37 eV, as in HSE06. That is also its band gap.", "The transition across r²SCAN+U's least direct gap, at the zone-boundary point k = (0, 0.5, 0.5), is forbidden or nearly so: its Kane energy 2|p|²/m is under 0.01 eV. The first transition at that point whose mean Kane energy is 1 eV or more lies 2.56 eV higher.", "The polarisations' onsets lie close together: their spread, from where one reaches 1 per μm to where all do, is 0.08 eV.", "Up to 11 eV, the mean ε₂, smoothed by 0.1 eV, has 6 peaks, of which the lowest in energy and the most prominent are 3.0 at 7.3 eV, 3.1 at 8.1 eV, 3.2 at 9.5 eV and 2.8 at 10.7 eV."]}, "run_times": {"this_property": ["HSE06 single point with band energies (48 atoms, 18 k-points, bands at 6 k-points, spin-polarised): 86 s on 32 vCPUs (AMD EPYC).", "r²SCAN+U single point with independent-particle optics (48 atoms, 72 k-points, 36-point k-mesh for the optics, 385 bands, k·p interpolation between the k-points, spin-polarised): 3.6 min on 16 vCPUs (AMD EPYC).", "r²SCAN+U single point with independent-particle optics (48 atoms, 72 k-points, 1 k-point for the optics, 117 empty bands, spin-polarised): 2.6 min on 16 vCPUs (AMD EPYC).", "Together these used 2.4 vCPU-hours."]}}